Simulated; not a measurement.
{"material": "amorphous B₆₀N₃₃H₇ at 2.142 g/cm³", "family": "covalent amorphous films", "design": {"base": "B", "second": "H", "second_percent": 7, "third": "N", "third_percent": 33, "fourth": null, "fourth_percent": 0, "packing": 69}, "nominal_atomic_percent": {"B": 60.0, "H": 7.0, "N": 33.0}, "method": "Learned potentials (NEPs) cooled 6 melts of about 106 atoms (starting temperature 3400 to 3900 K) at 7.4 to 8.6 K/ps, at the design's density. Of several coolings of each, the amorphous one of lowest energy was annealed by the learned potential PET-MAD. The amorphous ones were 5 from NEP89. r²SCAN+rVV10 then relaxed each glass's atoms at 0 K. Springs hindered gas molecules from forming while it was hot, and where there is Si they also hinder any O from bonding to C or H. The density is an input. So fast a quench leaves far more dangling bonds than a real film has, and the composition may really crystallise or unmix. VASP then calculated the cells in r²SCAN+rVV10 at one k-point, without spin. A cell counts as relaxed if no force is over 0.15 eV/Å. A learned potential proposes how the ions follow a strain or a field, and directions in which it slides are pinned. That can leave one cell's modulus a fifth too high. The moduli are Voigt's averages, an upper bound. Neighbours are counted within 0.4 Å of the sum of their covalent radii but not across four-membered rings, and their means are over the atoms other than hydrogen. The mean bond length averages each kind of bond's median, and leaves out bonds to hydrogen. The formation energy is from the elements' crystals and molecules, whose runs had their own cutoff and k-meshes, with no correction. The electrons' responses are plain r²SCAN's. The spectrum is of independent electrons on a finer mesh, with the empty bands raised by HSE06's shift. The index is at 633 nm, from ε∞ in a finite field, with that spectrum's dispersion. A defect's absorption can pull a cell's index below √ε∞.", "check_against_measurements": {"summary": "Against measurements on deposited films, at their measured densities, this method's mean error, and its root-mean-square error in a change, were: Young's modulus 15% high and 31% (9 cases, and 4 with no value); index 31% high and 76% (10 cases, and 7 with no value); dielectric constant κ 4% low and 23% (13 cases, and 1 with no value). Over amorphous materials of all sorts, they were 1% high and 2% for 50 bond lengths, and 1% high and 13% for 53 coordination numbers. The index did no better than predicting no change. No formation energy or thermal conductivity was compared.", "properties": {"Young's modulus": {"bar": "missed, with an error in a change of 31%, against a bar of 22% and 143% for predicting no change", "least_change_taken_as_resolved": "37%"}, "dielectric constant κ": {"bar": "missed, with an error in a change of 23%, against a bar of 15% and 40% for predicting no change", "least_change_taken_as_resolved": "27%"}, "mean bond length": {"bar": "missed, with an error in a change of 2.7% among films, against a bar of 2% and 22% for predicting no change", "least_change_taken_as_resolved": "4%"}, "mean coordination number": {"bar": "missed, with an error in a change of 13% (15% among films), against a bar of 10% and 69% for predicting no change", "least_change_taken_as_resolved": "17%"}}, "failed": {"refractive index": "an error in a change of 76%, against a bar of 3.5% and 18% for predicting no change"}}, "caution": "Some of these results are doubtful; see the notes after them.", "density_g_per_cm3": {"mean": 2.142, "standard_error": 0.0, "cells": 5}, "youngs_modulus_gpa": {"mean": 196.557, "standard_error": 7.3, "cells": 5}, "refractive_index": {"mean": 2.418, "standard_error": 0.041, "cells": 3}, "static_dielectric_constant": {"mean": 6.948, "standard_error": 0.239, "cells": 3}, "mean_coordination": {"mean": 3.794, "standard_error": 0.034, "cells": 5}, "mean_bond_length_angstrom": {"mean": 1.591, "standard_error": 0.003, "cells": 5}, "formation_energy_ev_per_atom": {"mean": -0.549, "standard_error": 0.008, "cells": 5}, "pressure_gpa": {"mean": 0.689, "standard_error": 0.892, "cells": 5}, "reuss_lower_bound_on_youngs_modulus_gpa": 163.567, "neighbours": {"B": {"B": {"number": 2.445, "median_distance_angstrom": 1.766}, "H": {"number": 0.075, "median_distance_angstrom": 1.197}, "N": {"number": 1.655, "median_distance_angstrom": 1.462}}, "H": {"B": {"number": 0.667, "median_distance_angstrom": 1.197}, "N": {"number": 0.389, "median_distance_angstrom": 1.018}}, "N": {"B": {"number": 3.017, "median_distance_angstrom": 1.462}, "H": {"number": 0.08, "median_distance_angstrom": 1.018}}}, "notes_on_the_results": {"remarks": ["1 of the 6 melts ended with crystallites or stacked layers, and is left out.", "HSE06's highest filled and lowest empty levels at Γ, which may be a defect's, lie 1.68, 2.21, 2.13 eV apart in the cells. It puts the six levels on each side of the gap 0.71 eV further apart, on average, than r²SCAN does.", "The cells' own indices are 2.486, 2.342, 2.437.", "These cells' mean spectrum absorbs at the index's wavelength (α is about 30,000 cm⁻¹), so that figure is the real part."]}, "run_times": ["melt and quenches on learned NEPs in LAMMPS, and an anneal on PET-MAD-S 1.6, 6 runs (106 atoms): 5,815 to 6,552 s each on 4 vCPUs (AMD EPYC).", "r²SCAN+rVV10 relaxation in VASP, 5 runs (106 atoms): 503 to 1,187 s each on 16 vCPUs (AMD EPYC).", "r²SCAN response to a field in VASP, 3 runs (106 atoms): 731 to 1,023 s each on 16 vCPUs (AMD EPYC).", "r²SCAN+rVV10 force constants in VASP, 3 runs (106 atoms): 444 to 1,522 s each on 16 vCPUs (AMD EPYC, Intel Xeon).", "r²SCAN+rVV10 elastic constants in VASP, 5 runs (106 atoms): 809 to 1,852 s each on 16 vCPUs (AMD EPYC).", "HSE06 levels in VASP, 3 runs (106 atoms): 63 to 101 s each on 16 vCPUs (AMD EPYC).", "r²SCAN optical spectrum in VASP, 3 runs (106 atoms): 161 to 199 s each on 16 vCPUs (AMD EPYC, Intel Xeon)."]}